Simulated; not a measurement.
{"formula": "LuTaO4", "space_group": "P2/c", "property": "point defect", "of": {"defect": "Mg on Lu's site"}, "method": {"name": "HSE06 supercell at one k-point, with the atoms held where r²SCAN left them after a search in PBEsol, and corrected for its size", "program": "VASP 6.6.1, with our DFT code for the band gap and the permittivities, and pydefect 0.10.1 for the correction", "known_error": "Only two deep acceptors' levels were checked, which were 0.06 and 0.13 eV deeper than measured; it binds localised holes less deeply than our study in r²SCAN, by up to 2 eV in the widest gaps."}, "notes": ["Charges from +1 to −1 were calculated, in a supercell of 96 atoms whose images lie 10.9 Å apart. There, at one mean-value k-point, away from Γ, VASP relaxed eight defect structures with PBEsol, and then, with r²SCAN, the best at each charge that the defect held. A relaxation stops, often at its first step in the second functional, once it is predicted to gain under 4 meV more in the first or 8 meV in the second, and that gain is counted. One that runs out of steps may have up to 50 meV left. The size correction (after Kumagai and Oba) uses a static permittivity of 14 to 26 by axis.", "This Mg has no valence electron left to give once the defect's charge is −1, so at +1 the further holes are on the host's atoms, some of which may have formed a new bond. Only the nearest neighbours are listed, so longer bonds may be left out.", "The remaining notes are on the crystal's structure and ground state.", "In a wide-gap oxide of Ti, V, Nb, Ta, Mo or W, the gap in r²SCAN is typically 0 to 15% below the measured edge of absorption, by our tests.", "With spin–orbit coupling a gap in r²SCAN is usually too narrow, so it needn't be nearer the real one than the gap without."], "caution": "Some of these results are doubtful; see the notes after them.", "structure": {"cell": {"a": 5.054, "b": 5.426, "c": 5.232, "beta": 96.04}, "sites": [["Lu", "2e", 0, 0.231, 0.25], ["Ta", "2f", 0.5, 0.6968, 0.25], ["O", "4g", 0.2476, 0.0832, 0.595], ["O", "4g", 0.2669, 0.4328, -0.001]], "relaxed_in": "r²SCAN", "starting_structure": "a calculated one from the Materials Project"}, "values": {"host_band_gap_eV": 5.75, "stable_charges": [1, 0, -1], "further_charges_may_be_stable": true, "transition_levels": [{"charges": "+1/0", "above_valence_band_eV": 0.12, "below_conduction_band_eV": 5.63}, {"charges": "0/-1", "above_valence_band_eV": 0.64, "below_conduction_band_eV": 5.12}]}, "ground_state": {"method": "r²SCAN", "program": "our DFT code", "energy_above_hull_meV_per_atom": 0, "magnetic_order": "none"}, "notes_on_the_results": {"notes": ["VASP then ran HSE06 on three of the defect's structures and on the perfect cell, with the atoms held. Those are the states that were stable in r²SCAN or might become so, and the hybrid hasn't tested any other charge. The valence-band top is the perfect cell's highest level, moved by r²SCAN's step from its k-point to the true top, and the gap of 5.8 eV is HSE06's by our DFT code. These values leave out spin–orbit coupling, which narrows the ground state's gap by 0.10 eV.", "As the Fermi level rises through the gap, the defect's charge goes from +1 to 0, then −1. (+1/0) lies 0.12 eV above the valence-band top and 5.63 eV below the conduction-band bottom. (0/−1) lies 0.64 eV above the valence-band top and 5.12 eV below the conduction-band bottom.", "Counting from the valence-band top, the study from r²SCAN's energies, in the same gap, has (0/−1) at 0.88 eV. That study's energy at a charge of 0 isn't plain r²SCAN's, whose self-interaction tends to spread a carrier. The trapped hole's energy is taken from its orbital, as calculated in the same structure without that carrier.", "At a charge of −1, it has 6 O at 2.09 to 2.31 Å, where Lu had 8 O at 2.23 to 2.54 Å (of which 2 O are now 3.01 Å away), and lies 0.3 Å off the site. At a charge of 0, with one unpaired electron and 85% of the atoms' spin on two O, it has 5 O at 2.03 to 2.22 Å, where Lu had 8 O at 2.23 to 2.54 Å (of which 3 O are now 2.64 to 3.05 Å away), and lies 0.4 Å off the site. At a charge of +1, it has 6 O at 2.00 to 2.34 Å, where Lu had 8 O at 2.23 to 2.54 Å (of which 2 O are now 2.67 Å away), and lies 0.4 Å off the site, and one O atom has moved 1.4 Å off its site.", "At a charge of +1, HSE06 leaves a force of 1.3 eV/Å, net of any in the perfect cell, on an atom, so that state might gain up to some tenths of an eV by relaxing. With self-interaction taken out, the study in r²SCAN traps a hole 0.88 eV from the valence-band top, at a charge of 0. Methods can differ by half an eV or more on such a carrier, even on one structure.", "No starting structure put a second hole into the first one's distortion, so a state with two may lie lower than any here, which would deepen its level or add one.", "In the study in r²SCAN, the last hole at a charge of +1 is bound hardly more deeply, if at all, than one that traps itself in the perfect crystal, which gains 0.47 eV with its self-interaction avoided. So it may belong or pass to the host, and that charge may not be stable. In such a compound of Ta, HSE06's gap may be too wide as well as too narrow, and the levels' depths err with it."]}, "run_times": {"this_property": ["Our DFT code, r²SCAN single point (12 atoms, 72 k-points): 11 s on 4 vCPUs (Intel Xeon).", "Our DFT code, HSE06 single point with band energies (12 atoms, 40 k-points, bands at 5 k-points): 46 s on 16 vCPUs (AMD EPYC).", "Our DFT code, r²SCAN single point with band energies (12 atoms, 126 k-points, bands at 4 k-points): 14 s on 4 vCPUs (Intel Xeon Platinum 8259CL).", "Our DFT code, r²SCAN DFPT Γ-point phonons, permittivity and Born charges with their ground state (12 atoms, 72 k-points, further k-points of its own for the field's response): 4 s on one H100 GPU.", "pydefect, finite-size charge corrections, 17 runs: 2 to 5 s each on 4 vCPUs, summing to 49 s.", "Its runs, timed or not, include those on the perfect crystal, and the semilocal search for the defect's structures."]}}